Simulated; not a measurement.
{"formula": "SrLu2O4", "space_group": "Cmcm", "property": "Seebeck coefficient against doping and temperature", "of": {"carriers": "electrons"}, "method": {"name": "Boltzmann equation at a constant relaxation time, on HSE06's bands with spin–orbit coupling", "program": "The DFT code and BoltzTraP2 26.3.1", "known_error": "In our only tests with gaps over 1 eV in r²SCAN, on three oxides and TiCoSb, whose gaps reach 2.2 eV, it fell short of all 14 measured coefficients, typically by a third. Our tests had bands that were fitted to HSE06's levels at fewer k-points. Our checks add no k-points between the lines that a note describes, so a value can occasionally be off by several times what they show, above all where many bands cross near an edge, as in a supercell."}, "notes": ["Each mass is that of one parabolic band with as many electrons and the same conductivity or Seebeck coefficient.", "The values without an axis are for grains of all orientations side by side.", "While one sign of carrier conducts, the coefficient depends on how the relaxation time changes with energy, and not on its length. The second set of values has scattering in proportion to the density of states, which in doped crystals missed measurements by more, nearly always falling short, and sometimes had the wrong sign.", "The highest power factor is sought among the dopings of 10¹⁷ to 10²¹ per cm³ that give the coefficient the carriers' own sign, and leave the Fermi level within 0.5 eV of the gap.", "Doping only moves the Fermi level in the static crystal's bands, which is crude at 10²¹ per cm³. Phonon drag and polarons are left out, and whether the crystal can be so doped or so heated isn't calculated.", "The remaining notes are on the crystal's structure and ground state.", "The gap in r²SCAN is typically 20 to 30% too narrow, by our tests."], "caution": "The crystal's structure or ground state is in some doubt; see the notes after the results.", "structure": {"cell": {"a": 3.295, "b": 10.907, "c": 10.968}, "sites": [["Sr", "4c", 0, 0.113, 0.25], ["Lu", "8f", 0, 0.3667, 0.0721], ["O", "4a", 0, 0, 0], ["O", "4c", 0, 0.4487, 0.25], ["O", "8f", 0, 0.2639, 0.6077]], "relaxed_in": "r²SCAN", "starting_structure": "a calculated one from the Materials Project"}, "values": {"net_doping_per_cm3": [1e+18, 1e+19, 1e+20, 1e+21], "seebeck_coefficient_microvolt_per_K": {"300 K": [-443, -250, -90, -21], "600 K": [-534, -337, -155, -42], "900 K": [-587, -390, -200, -62]}, "seebeck_coefficient_with_scattering_by_density_of_states_microvolt_per_K": {"300 K": [-399, -208, -62, -8], "600 K": [-488, -292, -117, -17], "900 K": [-539, -342, -156, -29]}, "seebeck_coefficient_by_axis_microvolt_per_K": {"a": {"300 K": [-443, -250, -90, -23], "600 K": [-534, -337, -155, -46], "900 K": [-588, -391, -202, -68]}, "b": {"300 K": [-443, -250, -90, -21], "600 K": [-533, -336, -154, -42], "900 K": [-586, -389, -200, -61]}, "c": {"300 K": [-443, -249, -90, -14], "600 K": [-534, -337, -155, -28], "900 K": [-585, -387, -197, -40]}}, "conductivity_over_relaxation_time_1e18_per_ohm_m_s": {"300 K": [0.045, 0.45, 4.5, 40], "600 K": [0.045, 0.45, 4.4, 40], "900 K": [0.044, 0.44, 4.4, 39]}, "conductivity_over_relaxation_time_by_axis_1e18_per_ohm_m_s": {"a": {"300 K": [0.07, 0.7, 6.9, 64], "600 K": [0.069, 0.69, 6.8, 64], "900 K": [0.068, 0.68, 6.8, 64]}, "b": {"300 K": [0.043, 0.43, 4.2, 37], "600 K": [0.042, 0.42, 4.2, 37], "900 K": [0.042, 0.42, 4.1, 36]}, "c": {"300 K": [0.023, 0.23, 2.3, 18], "600 K": [0.023, 0.23, 2.3, 18], "900 K": [0.022, 0.22, 2.2, 17]}}, "fermi_level_above_the_conduction_band_bottom_eV": {"300 K": [-0.07, 0.0, 0.11, 0.5], "600 K": [-0.19, -0.07, 0.09, 0.49], "900 K": [-0.33, -0.15, 0.06, 0.48]}, "conductivity_mass_in_electron_masses": {"300 K": [0.62, 0.62, 0.63, 0.71], "600 K": [0.63, 0.63, 0.64, 0.71], "900 K": [0.64, 0.64, 0.65, 0.72]}, "seebeck_mass_in_electron_masses": {"300 K": [0.68, 0.68, 0.68, 0.7], "600 K": [0.68, 0.68, 0.69, 0.7], "900 K": [0.69, 0.69, 0.69, 0.7]}, "highest_power_factor_over_relaxation_time_1e10_W_per_m_K2_s": {"300 K": 3.8, "600 K": 11, "900 K": 19}, "doping_at_that_power_factor_per_cm3": {"300 K": 5e+19, "600 K": 1e+20, "900 K": 3e+20}, "seebeck_coefficient_at_that_power_factor_microvolt_per_K": {"300 K": -128, "600 K": -129, "900 K": -134}, "gap_of_these_bands_eV": 4.68}, "ground_state": {"method": "r²SCAN", "program": "dft", "energy_above_hull_meV_per_atom": 33, "magnetic_order": "none"}, "notes_on_the_results": {"notes": ["HSE06's levels were calculated at every k-point. A rough fit to them, from r²SCAN's bands, served only to choose the first of those k-points.", "The bands have a gap of 4.68 eV, against a gap of 3.32 eV in r²SCAN with spin–orbit coupling.", "Within 0.3 eV of their bottom, the conduction bands have minima at the zone-boundary point k = (0, 1, 0) (one valley). Here k is in the reciprocal axes of the conventional cell. Valleys with a barrier of under 15 meV between them count as one. Where two bands cross, the interpolation can make the crossing look like a valley.", "The sums count the calculated bands' states within 1.2 eV of the band edges, with BoltzTraP2's limit on the Fermi function's argument (fd._FD_XMAX) set to 60. For the second set, our script finds the mean squared velocity at each energy in bins of 0.005 meV, on up to eight randomly shifted k-meshes.", "BoltzTraP2 interpolated the bands from 837 k-points that symmetry leaves distinct, and misses further points near the edges by about 1 meV. The crystal's lattice planes lie up to 11.0 Å apart, so each k-point near a band edge was put on a line of 16 across the zone, at right angles to those planes. As a check, the sums were repeated with lines of half as many, and with a Fourier series that is smoother from one line to the next, each time with other random shifts. That changes the given tables of Seebeck coefficients and conductivities by 4% or less, with a coefficient's size taken as at least 86 μV/K and at most 500.", "The remaining notes are on the crystal's structure and ground state.", "The crystal lies 33 meV per atom above another structure of this formula, one from the Materials Project in space group Pnma."]}, "run_times": {"this_property": ["r²SCAN+SOC single point with band energies, 7 runs (14 atoms, 81 k-points): from 14 s (bands at 11 k-points) to 31 s (bands at 51 k-points) on 16 vCPUs (AMD EPYC), summing to 2.5 min.", "Gaussian-process model of a hybrid's correction to the bands, 4 runs: 2 to 3 s each on 4 vCPUs (AMD EPYC), summing to 9 s.", "HSE06+SOC single point with band energies, 4 runs (14 atoms, 24 k-points, light settings): from 1.7 min (bands at 9 k-points) to 1.9 min (bands at 12 k-points) on 16 vCPUs (AMD EPYC), summing to 7.4 min.", "HSE06+SOC single point with band energies, 15 runs (14 atoms, 24 k-points, light settings): from 6.4 min (bands at 8 k-points) to 28 min (bands at 53 k-points) on 16 vCPUs (Intel Xeon), summing to 4.4 h.", "BoltzTraP2, band interpolation and Boltzmann transport, 3 runs (14 atoms, 12 bands): from 32 s (453 irreducible k-points) to 44 s (837 irreducible k-points) on 4 vCPUs (Intel Xeon), summing to 1.8 min.", "BoltzTraP2, band interpolation and search for valleys (14 atoms, 12 bands, 185 irreducible k-points): 3 s on 4 vCPUs (Intel Xeon).", "Together these used 73 vCPU-hours."]}}